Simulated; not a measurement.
{"formula": "La2Fe2Ge2C", "space_group": "C2/m", "property": "orbital make-up of the electronic states", "method": {"name": "r²SCAN, with Löwdin's projections of the states", "program": "our DFT code", "known_error": "In our tests on 61 crystals, our DFT code and VASP agreed within 0.05 eV on a centre and 1 point on a share nine times in ten, but another choice of orbitals often changes a share by 10 to 60% of itself, and typically moves a centre by 0.1 eV, or by 0.3 for an early metal's d and 0.7 for a metal's p."}, "notes": ["Our DFT code projects the states on free atoms' orbitals, made orthogonal by Löwdin's method, and our own script averages over energy, so counts and shares are approximate.", "A shell's centre is the mean energy of the middle 80% of its filled states, over all its element's atoms, and its marks are the means around their 10% and 90% points. Its count includes its share of the bonds, so a formally empty shell has one too.", "Energies are from the Fermi level, and states are counted down to −12 eV, or −17 for La 5d, Ge 4s, Ge 4p and C 2p. A shell may have gaps between its marks, so its centre is a mean and needn't be a level. Weight in a distant band can pull a mark far out, and the centre too.", "Densities of states are of both spins, and are converged to about 5%, except beside narrow peaks and in dips. Those at the Fermi level are averaged over about 0.1 eV, so beside a steep edge they take in its tail.", "The rest of the states lies in shells that aren't named, such as most elements' outer s, or in no orbital, as between the atoms. Most metals' empty p shells aren't projected on, so their neighbours' counts and shares take in part of that weight.", "The d shell of La is wide enough to take in part of the neighbours' states, so its weight in the filled states and at the Fermi level can be too high.", "The f shell of La is empty in the free atom, so its count is mixed in from other states, and its weight in the filled states and at the Fermi level depends much on the projection.", "The remaining notes are on the crystal's structure and ground state.", "r²SCAN puts the magnetic metals Cr, Fe and Co too low in energy beside many of their compounds, so one that has been made can seem unstable, most of all where that element is among its competing phases.", "r²SCAN can give a metal moments that are too large, or that the real one lacks, and can choose the wrong order."], "caution": "The crystal's structure or ground state is in some doubt; see the notes after the results.", "structure": {"cell": {"a": 11.406, "b": 4.158, "c": 7.27, "beta": 129.23}, "sites": [["La", "4i", 0.4445, 0, 0.7059], ["Fe", "4i", 0.1886, 0, 0.087], ["Ge", "4i", 0.1782, 0, 0.737], ["C", "2a", 0, 0, 0]], "relaxed_in": "r²SCAN", "starting_structure": "a calculated one from the Alexandria database"}, "values": {"filled_shells": {"La 5d": {"electrons_per_atom": 2.1, "centre_eV": null, "lower_mark_eV": null, "upper_mark_eV": -0.6}, "La 4f": {"electrons_per_atom": 0.2, "centre_eV": -1.92, "lower_mark_eV": -5.7, "upper_mark_eV": -0.4}, "Fe 3d": {"electrons_per_atom": 6.7, "centre_eV": -2.65, "lower_mark_eV": -4.3, "upper_mark_eV": -0.8}, "Ge 4s": {"electrons_per_atom": 1.4, "centre_eV": -8.73, "lower_mark_eV": -9.4, "upper_mark_eV": -5.8}, "Ge 4p": {"electrons_per_atom": 3.0, "centre_eV": -2.58, "lower_mark_eV": -4.6, "upper_mark_eV": -0.9}, "C 2p": {"electrons_per_atom": 3.2, "centre_eV": -3.33, "lower_mark_eV": -4.8, "upper_mark_eV": -1.3}}, "states_at_the_fermi_level_per_eV_per_atom": 0.13, "mean_states_per_eV_per_atom_in_ranges_from_the_fermi_level": {"−1.5 to 0 eV": 0.7, "−0.3 to 0 eV": 0.21, "0 to 0.3 eV": 0.46, "0 to 1.5 eV": 0.61}, "shares_at_the_fermi_level_percent": {"Fe 3d": 41, "La 5d": 32, "Ge 4p": 12, "La 4f": 4, "C 2p": 3, "Ge 4s": 1, "the rest": 6}, "states_at_the_fermi_level_per_eV_per_atom_of_its_element": {"La 5d": 0.15, "La 4f": 0.02, "Fe 3d": 0.19, "Ge 4s": 0.006, "Ge 4p": 0.057, "C 2p": 0.026}}, "ground_state": {"method": "r²SCAN", "program": "our DFT code", "energy_above_hull_meV_per_atom": 7, "magnetic_order": "antiferromagnetic"}, "notes_on_the_results": {"notes": ["Part of La 5d lies far down, among the s bands, which pull its lower mark down to −8.6 eV, and can pull its centre too, which comes out at −2.75 eV, so neither is given as a value.", "Within 1.5 eV of the Fermi level the density of states, per eV and atom and averaged over about 0.1 eV, is highest (1.07) at −1.15 eV. Within 1.5 eV of the Fermi level it is lowest (0.11) at −0.05 eV.", "The remaining notes are on the crystal's structure and ground state.", "In its magnetic order, a distortion strains the crystal by up to 0.5% and shifts atoms by up to 0.03 Å, which is averaged out in the structure that is given."]}, "run_times": {"this_property": ["Our DFT code, r²SCAN single point with density of states (14 atoms, 245 k-points, 1,296-point k-mesh for the density of states, spin-polarised): 2.9 min on 16 vCPUs (AMD EPYC)."]}}